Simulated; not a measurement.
{"formula": "TlCrP2S7", "space_group": "C2", "property": "electric field gradients and quadrupole couplings", "method": {"name": "r²SCAN", "program": "dft", "known_error": "In our tests on 74 crystals, none a known magnet or with a U, 83 quadrupole couplings lay typically 10% from the measured ones, but small ones can be far off, and in four salts with nearly degenerate d orbitals Fe's Mössbauer splittings were mostly 1.6 to 3 times too large."}, "notes": ["The gradients are for atoms at rest. Vzz is the tensor's principal value of largest size. A coupling is the size of eQVzz/h, for the isotope's tabulated quadrupole moment Q (Stone, IAEA, INDC(NDS)-0833, 2021). A site's number counts its element's sites in the structure's order.", "Spin–orbit coupling is left out, which can move the gradients at and beside Tl. In our tests it moved some heavy elements' by next to nothing, and Bi's in Bi₂Se₃ by over half.", "We haven't compared a gradient at Tl with measurement, so the known error doesn't cover it.", "The gradients are those of the magnetic state, whose order, uneven filling of the orbitals or slight distortion can give a site a gradient or an asymmetry that the structure's symmetry forbids. Where it makes a site's atoms differ, the largest is given. An NQR line leaves out the hyperfine field of that order, which would split it.", "The remaining notes are on the crystal's structure and ground state.", "r²SCAN can choose the wrong magnetic order, or give one to a crystal that really has none."], "caution": "The crystal's structure or ground state is in some doubt; see the notes after the results.", "values": {"sites": {"Tl": {"Vzz_1e21_V_per_m2": 8.71, "asymmetry": 0.78}, "Cr": {"Vzz_1e21_V_per_m2": -0.76, "asymmetry": 0.07, "isotope": "53Cr", "quadrupole_coupling_size_MHz": 2.77, "highest_NQR_line_MHz": 1.38}, "P": {"Vzz_1e21_V_per_m2": 3.19, "asymmetry": 0.24}, "S1": {"Vzz_1e21_V_per_m2": -18.8, "asymmetry": 0.69, "Vzz_axis": "at 89° to its shortest bond (to P)", "isotope": "33S", "quadrupole_coupling_size_MHz": 31.6, "highest_NQR_line_MHz": 17.0}, "S2": {"Vzz_1e21_V_per_m2": 17.9, "asymmetry": 0.44, "Vzz_axis": "towards a neighbouring P", "isotope": "33S", "quadrupole_coupling_size_MHz": 30.1, "highest_NQR_line_MHz": 15.5}, "S3": {"Vzz_1e21_V_per_m2": 16.7, "asymmetry": 0.49, "Vzz_axis": "towards a neighbouring P", "isotope": "33S", "quadrupole_coupling_size_MHz": 27.9, "highest_NQR_line_MHz": 14.5}, "S4": {"Vzz_1e21_V_per_m2": 17.5, "asymmetry": 0.61, "Vzz_axis": "towards a neighbouring P", "isotope": "33S", "quadrupole_coupling_size_MHz": 29.3, "highest_NQR_line_MHz": 15.5}}}, "structure": {"cell": {"a": 8.573, "b": 9.659, "c": 6.368, "beta": 96.98}, "sites": [["Tl", "2a", 0, 0, 0], ["Cr", "2b", 0, 0.6089, 0.5], ["P", "4c", 0.2022, 0.2625, 0.5787], ["S", "2b", 0, 0.1333, 0.5], ["S", "4c", 0.1453, 0.4366, 0.7259], ["S", "4c", 0.1628, 0.6373, 0.219], ["S", "4c", 0.1798, 0.779, 0.6762]], "relaxed_in": "r²SCAN", "starting_structure": "a calculated one from the Open Quantum Materials Database"}, "ground_state": {"method": "r²SCAN", "program": "dft", "energy_above_hull_meV_per_atom": 0, "magnetic_order": "antiferromagnetic"}, "notes_on_the_results": {"notes": ["By Löwdin's projections, S1's p orbital along the axis of Vzz holds 1.78 electrons, and the two across it 1.29 each on average; S2's p orbital along the axis of Vzz holds 1.17 electrons, and the two across it 1.70 each on average; S4's p orbital along the axis of Vzz holds 1.17 electrons, and the two across it 1.68 each on average. These counts move charge from anions to cations, so they compare only between sites with like neighbours, and to about 0.03 electron. In our tests such counts followed large changes of a gradient, but not always those of about 10%.", "The remaining notes are on the crystal's structure and ground state.", "Without a U, the gap in r²SCAN of a compound with moments on an open d shell can be several times too narrow."]}, "run_times": {"this_property": ["r²SCAN single point with electric field gradients (22 atoms, 80 k-points, spin-polarised): 42 s on 16 vCPUs (Intel Xeon).", "r²SCAN single point (22 atoms, 80 k-points, spin-polarised): 63 s on 16 vCPUs (Intel Xeon).", "Together these used 28 vCPU-minutes."]}}